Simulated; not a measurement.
{"formula": "Ni2As2O7", "space_group": "C2/m", "property": "quasiparticle band gap", "method": {"name": "G₀W₀ from r²SCAN, without phonons or spin–orbit coupling, but for the values that name the coupling", "program": "VASP 6.6.1", "known_error": "In our tests on 16 magnetic insulators of 3d metals, G₀W₀ from r²SCAN missed the measured gap, mostly an optical one, by 0.35 eV on average and by 1.1 at worst, and was usually too narrow."}, "notes": ["The d orbitals of Ni are filled as in the ground state, but neither r²SCAN nor G₀W₀ has a U.", "Whether the gap is direct is judged in the zone of the magnetic cell, which is twice as large as the crystal's primitive cell and folds its bands.", "In our tests from r²SCAN on three crystals with straight Ni–O–Ni or Ni–F–Ni links, finding the basis's effect with parallel spins left the gap 0.2 to 0.35 eV too narrow.", "Excitations within a partly filled d shell can absorb light far below this gap.", "VASP gives the quasiparticle levels, in the ground state's magnetic order, and our own scripts extrapolate them in k-points and basis and interpolate them between k-points.", "The remaining notes are on the crystal's structure and ground state.", "A real form can lie above another if it is made at high pressure or temperature. DFT can also misrank two forms, as r²SCAN puts rutile above anatase, and hcp Co above bcc.", "r²SCAN+U can choose the wrong magnetic order, or give one to a crystal that really has none."], "caution": "Some of these results are doubtful; see the notes after them.", "structure": {"cell": {"a": 6.466, "b": 8.506, "c": 4.752, "beta": 101.93}, "sites": [["Ni", "4g", 0, 0.3123, 0], ["As", "4i", 0.2381, 0, 0.4014], ["O", "2c", 0, 0, 0.5], ["O", "4i", 0.402, 0, 0.7286], ["O", "8j", 0.2385, 0.1668, 0.2131]], "relaxed_in": "r²SCAN+U (U = 2.4 eV on Ni)", "starting_structure": "a calculated one from the Materials Project"}, "values": {"band_gap_eV": 4.38, "gap_type": "indirect, but nearly direct", "least_direct_gap_eV": 4.44, "numerical_error_eV": 0.2, "band_gap_with_spin_orbit_eV": 4.38, "band_gap_in_r²SCAN_eV": 2.82, "quasiparticle_weight_at_valence_top": 0.7, "quasiparticle_weight_at_conduction_bottom": 0.81}, "ground_state": {"method": "r²SCAN+U", "program": "our DFT code", "energy_above_hull_meV_per_atom": 34, "band_gap_eV": 3.52, "magnetic_order": "antiferromagnetic"}, "notes_on_the_results": {"notes": ["Other k-points, in another valley or along a flat band, lie so near an edge in energy that whether the gap is direct is too close to tell.", "By their charge within the atoms' spheres, the states at the top are 67% Ni d and 24% O p, and those at the bottom 22% O s, 21% As s and 14% O p. At the k-points that were calculated, the lowest empty level with 35% or more of its charge in d orbitals lies 0.88 eV above the bottom. It has 79% in them, with most on Ni. In r²SCAN that margin is 0.12 eV. In these runs r²SCAN's own gap is 2.82 eV. The electrons' permittivity ε∞, in the RPA on r²SCAN's orbitals, is 3.8 on the finest mesh. The quasiparticles' weights Z are 0.70 at the top and 0.81 at the bottom.", "Convergence: meshes of 3 and 8 k-points, with the screening and the empty bands cut off at 100 eV, put the two edge states 4.44 eV apart. Extrapolating the mesh changes that by +0.01 eV, and extrapolating the basis by −0.07 eV. These steps are numerical, and only their sum is G₀W₀'s gap. The basis's effect was found on a coarse mesh, in the chemical cell with parallel spins, with cutoffs of up to 400 eV, and carried to these states by a fit on their orbitals. The gap's numerical error is about ±0.20 eV, mostly from the basis.", "With spin–orbit coupling and the spins along c, the gap is 4.38 eV and the lowest empty d level lies 0.88 eV above the bottom. The shifts are those of like states in self-consistent r²SCAN+U, at the edges' k-points and others near them in energy. That run has a U of 4 eV, starts from the collinear filling of the d orbitals, and tries no other.", "The remaining notes are on the crystal's structure and ground state.", "Another structure of this formula, a measured one (COD 2104873) in space group P1, lies 9 meV per atom below the crystal."]}, "run_times": {"this_property": ["Our DFT code, r²SCAN+U single point with band energies (22 atoms, 180 k-points, bands at 1 k-point, spin-polarised): 17 s on 16 vCPUs (AMD EPYC)."]}}